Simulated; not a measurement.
{"formula": "LaPd4CuGa2", "space_group": "R-3m", "property": "electric field gradients and quadrupole couplings", "method": {"name": "r²SCAN", "program": "our DFT code", "known_error": "In our tests on 74 crystals, 83 quadrupole couplings of various elements lay typically 10% from the measured ones, and within 25% four times in five, though small ones can be far off."}, "notes": ["The gradients are for atoms at rest. Vzz is the tensor's principal value of largest size. A coupling is the size of eQVzz/h, for the isotope's tabulated quadrupole moment Q (Stone, IAEA, INDC(NDS)-0833, 2021). A site's number counts its element's sites in the structure's order."], "caution": "Some of these results are doubtful; see the notes after them.", "values": {"sites": {"La": {"Vzz_1e21_V_per_m2": -13.5, "asymmetry": 0.0, "isotope": "139La", "quadrupole_coupling_size_MHz": 67.1, "highest_NQR_line_MHz": 14.4}, "Pd1": {"Vzz_1e21_V_per_m2": 1.93, "asymmetry": 0.0, "isotope": "105Pd", "quadrupole_coupling_size_MHz": 30.7, "highest_NQR_line_MHz": 9.22}, "Pd2": {"Vzz_1e21_V_per_m2": 0.19, "asymmetry": 0.0, "isotope": "105Pd", "quadrupole_coupling_size_MHz": 3.03, "highest_NQR_line_MHz": 0.909}, "Cu": {"Vzz_1e21_V_per_m2": 0.33, "asymmetry": 0.0, "Vzz_axis": "along c (towards a neighbouring Pd)", "isotope": "63Cu", "quadrupole_coupling_size_MHz": 1.74, "highest_NQR_line_MHz": 0.869}, "Ga": {"Vzz_1e21_V_per_m2": 4.95, "asymmetry": 0.0, "isotope": "69Ga", "quadrupole_coupling_size_MHz": 20.5, "highest_NQR_line_MHz": 10.2}}}, "structure": {"cell": {"a": 4.247, "c": 26.526}, "sites": [["La", "3a", 0, 0, 0], ["Pd", "6c", 0, 0, 0.1328], ["Pd", "6c", 0, 0, 0.4049], ["Cu", "3b", 0, 0, 0.5], ["Ga", "6c", 0, 0, 0.2333]], "relaxed_in": "r²SCAN", "starting_structure": "a calculated one from the Alexandria database"}, "ground_state": {"method": "r²SCAN", "program": "our DFT code", "energy_above_hull_meV_per_atom": 67, "magnetic_order": "none"}, "notes_on_the_results": {"notes": ["At Cu, a coarser mesh of k-points changes the gradient by 7%.", "By Löwdin's projections, Cu's d orbitals hold 9.76 electrons, and dxy + dx²−y² − (dxz + dyz)/2 − dz² is 0.00, with z along the axis of Vzz. These counts move charge from anions to cations, so they compare only between sites with like neighbours, and to about 0.03 electron. A positive imbalance makes Vzz more positive, but uneven p orbitals, which aren't counted, often outweigh it.", "The gradient at Pd1 and Pd2 is what is left of large parts that cancel. In our repeats of gradients over 0.3 × 10²¹ V/m² that passed our other checks, our DFT code's and VASP's sizes differed by over a quarter at 3 of 36 sites of Pd and 12 of 55 of Pt.", "At La, Pd1, Pd2 and Ga, a coarser mesh of k-points may change the gradient by up to a quarter, or by 0.04 × 10²¹ V/m² where it is small."]}, "run_times": {"this_property": ["Our DFT code, r²SCAN single point with electric field gradients (8 atoms, 3,200 k-points): 19 s on 16 vCPUs (AMD EPYC).", "Our DFT code, r²SCAN single point with electric field gradients (8 atoms, 1,350 k-points): 42 s on 4 vCPUs (AMD EPYC).", "Our DFT code, r²SCAN single point (8 atoms, 722 k-points): 33 s on 4 vCPUs (AMD EPYC).", "Together these used 10 vCPU-minutes."]}}